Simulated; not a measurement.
{"material": "amorphous Ge₆Se₉₄", "family": "selector and phase-change alloys", "design": {"base": "Se", "second": "Ge", "second_percent": 6, "third": null, "third_percent": 0, "fourth": null, "fourth_percent": 0}, "nominal_atomic_percent": {"Ge": 6.0, "Se": 94.0}, "method": "A learned potential (a NEP) cooled 6 melts of about 100 atoms (starting temperature 1200 K) at 0.7 K/ps, under 0.3 GPa, and another, PET-MAD, annealed them. r²SCAN+rVV10 then relaxed each glass's atoms and volume at 0 K. The melts were cooled under a load, which was chosen to bring six trial glasses near their measured densities. So fast a quench leaves more disorder than a real glass has, and the composition may really crystallise or unmix. VASP then calculated the cells in r²SCAN+rVV10 at one k-point, without spin. A cell counts as relaxed if no force is over 0.15 eV/Å. A learned potential proposes how the ions follow a strain or a field, and directions in which it slides are pinned. That can leave one cell's modulus a fifth too high. The moduli are Voigt's averages, an upper bound. Neighbours are counted within 0.4 Å of the sum of their covalent radii but not across four-membered rings, and their means are over the atoms. The mean bond length averages each kind of bond's median. The formation energy is from the elements' crystals and molecules, whose runs had their own cutoff and k-meshes, with no correction. The electrons' responses are plain r²SCAN's. The spectrum is of independent electrons on a finer mesh, with the empty bands raised by HSE06's shift. Tauc's line is fitted where α is 100,000 to 400,000 per cm. The index is at 1550 nm, from that spectrum alone. The index leaves out the defects' absorption, below the Tauc gap or under 0.25 eV in r²SCAN. A nearly gapless cell's index can be a fifth from the others'.", "check_against_measurements": {"summary": "Against measurements on chalcogenide films and glasses, this method's mean error, and its root-mean-square error in a change, were: density 3% low and 4% (32 cases, and 1 with no value); Young's modulus 14% low and 20% (32 cases); index 7% high and 11% (18 cases); dielectric constant κ 4% high and 24% (8 cases, and 2 with no value); Tauc gap 22% low and 29% (27 cases). Over amorphous materials of all sorts, they were 1% high and 2% for 50 bond lengths, and 1% high and 13% for 53 coordination numbers. Between like materials the Tauc gap did no better than predicting no change. There were too few cases to judge dielectric constant κ. No formation energy or thermal conductivity was compared.", "properties": {"density": {"bar": "met", "least_change_taken_as_resolved": "10%"}, "Young's modulus": {"bar": "missed, with an error in a change of 20%, against a bar of 13% and 44% for predicting no change", "least_change_taken_as_resolved": "22%"}, "refractive index": {"bar": "missed, with an error in a change of 11%, against a bar of 3.5% and 22% for predicting no change", "least_change_taken_as_resolved": "13%"}, "mean bond length": {"bar": "missed, with an error in a change of 2.7% among films, against a bar of 2% and 22% for predicting no change", "least_change_taken_as_resolved": "4%"}, "mean coordination number": {"bar": "missed, with an error in a change of 13% (15% among films), against a bar of 10% and 69% for predicting no change", "least_change_taken_as_resolved": "17%"}}, "failed": {"Tauc gap, between like materials": "an error in a change of 29%, against a bar of 9% and 24% for predicting no change"}}, "remarks": ["Tauc's line is fitted to the cells' mean r²SCAN spectrum of independent electrons, raised by that much, where α is 100,000 to 400,000 cm⁻¹."], "density_g_per_cm3": {"mean": 4.157, "standard_error": 0.016, "cells": 6}, "youngs_modulus_gpa": {"mean": 11.264, "standard_error": 0.4, "cells": 6}, "refractive_index": {"mean": 2.602, "standard_error": 0.02, "cells": 4}, "static_dielectric_constant": {"mean": 7.756, "standard_error": 0.188, "cells": 2}, "tauc_gap_ev": {"mean": 1.505, "standard_error": 0.035, "cells": 4}, "mean_coordination": {"mean": 2.123, "standard_error": 0.003, "cells": 6}, "mean_bond_length_angstrom": {"mean": 2.365, "standard_error": 0.001, "cells": 6}, "formation_energy_ev_per_atom": {"mean": 0.043, "standard_error": 0.003, "cells": 6}, "reuss_lower_bound_on_youngs_modulus_gpa": 9.216, "neighbours": {"Ge": {"Se": {"number": 4.0, "median_distance_angstrom": 2.389}}, "Se": {"Ge": {"number": 0.255, "median_distance_angstrom": 2.389}, "Se": {"number": 1.748, "median_distance_angstrom": 2.357}}}, "spectrum": {"note": "Near and below the gap it includes the defect states that so fast a quench leaves.", "photon_energy_ev": [0.5, 1.0, 1.5, 2.0, 2.5, 3.0, 3.5, 4.0, 4.5], "epsilon_2": [0.0, 1.126, 0.336, 1.129, 4.493, 6.464, 7.556, 7.729, 6.805]}, "notes_on_the_results": {"remarks": ["Cell 2 gave no response to a field. Its gap in r²SCAN is under 0.25 eV, which is too narrow for a finite field.", "Cell 4 gave no response to a field. Its gap in r²SCAN is under 0.25 eV, which is too narrow for a finite field.", "HSE06's highest filled and lowest empty levels at Γ, which may be a defect's, lie 1.91, 0.02, 1.96, 0.26 eV apart in the cells. It puts the six levels on each side of the gap 0.57 eV further apart, on average, than r²SCAN does.", "The cells' own indices are 2.571, 2.577, 2.602, 2.658, and those cells' mean density is 4.173 g/cm³."]}, "run_times": ["melt and quench on a learned NEP in LAMMPS, and an anneal on PET-MAD-S 1.6, 6 runs (100 atoms): 904 to 954 s each on 4 vCPUs (AMD EPYC).", "r²SCAN+rVV10 relaxation in VASP, 6 runs (100 atoms): 637 to 1,082 s each on 16 vCPUs (AMD EPYC, Intel Xeon).", "r²SCAN response to a field in VASP, 2 runs (100 atoms): 2,117 to 2,390 s each on 16 vCPUs (AMD EPYC).", "r²SCAN+rVV10 force constants in VASP, 2 runs (100 atoms): 416 to 442 s each on 16 vCPUs (Intel Xeon).", "r²SCAN+rVV10 elastic constants in VASP, 6 runs (100 atoms): 895 to 1,852 s each on 16 vCPUs (AMD EPYC, Intel Xeon).", "HSE06 levels in VASP, 4 runs (100 atoms): 162 to 1,899 s each on 16 vCPUs (AMD EPYC, Intel Xeon).", "r²SCAN optical spectrum in VASP, 4 runs (100 atoms): 315 to 759 s each on 16 vCPUs (AMD EPYC, Intel Xeon).", "r²SCAN response to a field in VASP, with no result, 2 runs: 88 to 89 s each on 16 vCPUs (Intel Xeon)."]}